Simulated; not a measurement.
{"formula": "GdCu3Fe4O12", "space_group": "Im-3", "property": "effective masses", "method": {"name": "r²SCAN+U without spin–orbit coupling or phonons, as the bare bands' conductivity masses, averaged over each edge's carriers at 300 K", "program": "The DFT code and BoltzTraP2 26.3.1"}, "notes": ["The distance to the next band is the least at one k-point, among the states within 0.1 eV of the edge.", "Spin–orbit coupling on its heavy atoms can change the masses markedly.", "The moments are held in their order, which a real crystal may have lost at 300 K. Another order, even of nearly the same energy, can halve or double a heavy mass.", "These masses can depend strongly on the U, and with the same U two codes differed by a quarter in one of our tests. Real carriers in such a crystal may hop as small polarons, which are left out.", "The remaining notes are on the crystal's structure and ground state.", "The measured crystal that matches it was made under high pressure, and may be only metastable at normal pressure.", "r²SCAN binds monovalent Cu in oxides too weakly against divalent Cu and the metal, by about 0.1 eV for each Cu atom in our test against measurement. So it makes Cu₂O unstable against CuO and Cu, though the real one is stable.", "In our tests on oxides, the gap in r²SCAN with a U missed measured ones by 0.5 eV on average, and was about as often too wide as too narrow.", "r²SCAN+U can choose the wrong magnetic order, or give one to a crystal that really has none."], "caution": "Some of these results are doubtful; see the notes after them.", "values": {"electron_mass_mₑ": 15, "electron_density_of_states_mass_mₑ": 28, "effective_density_of_conduction_states_at_300_K_per_cm3": 3.8e+21, "distance_to_the_next_conduction_band_of_its_spin_eV": 0.0, "hole_mass_mₑ": 2.4, "hole_density_of_states_mass_mₑ": 5.3, "effective_density_of_valence_states_at_300_K_per_cm3": 3.1e+20, "distance_to_the_next_valence_band_of_its_spin_eV": 0.0}, "structure": {"cell": {"a": 7.379}, "sites": [["Gd", "2a", 0, 0, 0], ["Cu", "6b", 0, 0.5, 0.5], ["Fe", "8c", 0.25, 0.25, 0.25], ["O", "24g", 0, 0.1654, 0.3096]], "relaxed_in": "r²SCAN+U (U = 2.5 eV on Fe)", "starting_structure": "a measured one from the Crystallography Open Database"}, "ground_state": {"method": "r²SCAN+U", "program": "dft", "energy_above_hull_meV_per_atom": 13, "magnetic_order": "antiferromagnetic"}, "notes_on_the_results": {"notes": ["Two bands of one spin meet at the conduction bottom.", "Two bands of one spin meet at the valence top.", "The gap of these bands, 1.00 eV, is well under HSE06's, 2.09, but HSE06 can overstate the gaps of such compounds, so either may be the nearer.", "The magnetic cell is twice as large as the crystal's primitive cell. That folds the bands, so the next band can be the same one, brought from another wavevector."], "on_the_method": {"known_error": "We have no test on magnets or on bands as narrow as its electrons', whose masses depend strongly on the functional and the U, and whose real carriers often hop as small polarons."}}, "run_times": {"this_property": ["r²SCAN+U single point with band energies, 8 runs (40 atoms, 5×5×5 k-mesh, spin-polarised): from 24 s (bands at 1 k-point) to 3.0 min (bands at 160 k-points) on 16 vCPUs (AMD EPYC), summing to 15 min.", "BoltzTraP2, band interpolation and Boltzmann transport (40 atoms, 28 bands, 183 irreducible k-points): 9 s on 4 vCPUs (AMD EPYC).", "Together these used 4.1 vCPU-hours."]}}